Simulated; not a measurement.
{"formula": "La3Mg2In4", "space_group": "C2/m", "property": "optical response and colour of a metal", "method": {"name": "r²SCAN", "program": "dft", "known_error": "In our tests on 21 metals, its reflectance near 633 nm missed the measured one by 4 percentage points in the median, but by 19 to 28 in copper, TiN and AuAl₂, and in an earlier test by 38 in VN."}, "notes": ["The spectrum is that of independent particles, without local fields or spin–orbit coupling. The free electrons' damping isn't calculated, but taken as 0.1 eV. The transitions between bands are smeared by 0.1 eV, and their lifetimes, which would smooth peaks and dips, are left out.", "A reflectance is a flat surface's at normal incidence, and the colour is that of its mirror reflection in daylight. They and ε are means over polarisations. The film is free-standing and has that mean ε, and the sunlight is AM1.5G. The sphere is far smaller than the wavelength, and a value for a range is a mean over photon energy.", "r²SCAN misplaces the f levels of La, so the transitions from or to them are unreliable.", "The lowest plasmon is taken as the first energy at which ε₁ rises through zero with an ε₂ under 2, or under 5 if that zero is sharp. The strongest peak of energy loss can lie far higher. Over 8 eV ε₁ often grazes zero, so the plasmon can be many eV wide, and another zero could have counted. Its energy hasn't been tested against measurement."], "structure": {"cell": {"a": 11.788, "b": 4.976, "c": 9.543, "beta": 112.26}, "sites": [["La", "2a", 0, 0, 0], ["La", "4i", 0.3337, 0, 0.3316], ["Mg", "4i", 0.3892, 0, 0.7201], ["In", "4i", 0.0759, 0, 0.4105], ["In", "4i", 0.3047, 0, 0.9694]], "relaxed_in": "r²SCAN", "starting_structure": "a calculated one from the Alexandria database"}, "values": {"unscreened_plasma_energy_of_free_electrons_eV": 2.39, "least_unscreened_plasma_energy_over_polarisations_eV": 1.73, "polarisation_of_plasmon_and_onset": "in the direction in which the crystal conducts best", "lowest_plasmon_eV": 11.64, "interband_onset_eV": null, "reflectance_percent": {"450 nm": 52, "550 nm": 52, "633 nm": 54, "650 nm": 54}, "permittivity_at_633_nm": {"ε1": 0.69, "ε2": 21}, "interband_ε2": {"0.5 eV": 43, "0.75 eV": 29, "1 eV": 30, "1.25 eV": 25, "1.5 eV": 22, "2 eV": 20, "3 eV": 11, "5 eV": 6.2}, "colour_CIELAB": {"L*": 78, "a*": 1, "b*": 1, "C*": 1}, "sunlight_absorbed_by_an_opaque_piece_percent": 46, "daylight_through_a_10_nm_film_percent": 25, "width_of_hyperbolic_range_eV": 0.0, "absorption_of_a_small_sphere_in_water_um2_per_um3": {"400 to 700 nm": 17, "700 to 1350 nm": 5.2}, "mean_interband_ε2_from_800_to_2500_nm": 29}, "ground_state": {"method": "r²SCAN", "program": "dft", "energy_above_hull_meV_per_atom": 22, "magnetic_order": "none"}, "notes_on_the_results": {"notes": ["The free electrons' plasma energy is 2.39 eV (2.7 along a, 2.7 along b and 1.7 perpendicular to the ab plane). The plasmon is given for light polarised in the direction in which the crystal conducts best. That polarisation's ε₁ first rises through zero at 0.69 eV, but with an ε₂ of 27 that is too damped to count as a plasmon. The lowest zero that is sharp, or has little loss, is the plasmon at 11.64 eV.", "For light polarised in the direction in which the crystal conducts best, the ε₂ of the transitions between bands is already over 1 at 0.3 eV, the lowest energy that is looked at, so no onset is given. A clear window, in which it stays under 1 just above the plasmon, is looked for only where the plasmon lies under 5 eV.", "At 633 nm, by axis, ε is −3.7 + 22i at 35° from a, 1.8 + 19i along b and 4.0 + 21i at 13° from c. Depending on the polarisation, the reflectance runs from 52 to 59%, a contrast of 7 points.", "The absorption of a small sphere of it in water has no strong, clear peak between 0.5 and 5 eV, but rises to 78 μm² per μm³ by 5 eV. The sphere's plasmon needs ε₁ near −3.5 and a small ε₂.", "From 1.78 eV to 2.56 eV, ε₁ is negative for one polarisation and positive for another, and that is the widest of several such stretches. But to count as hyperbolic it has to be larger in size than ε₂ in both, and no such range is 0.05 eV wide. Within that stretch it comes nearest at 2.36 eV, where ε is −5.6 + 16i at 54° from a and 3.3 + 17i along b."]}, "run_times": {"this_property": ["r²SCAN single point with independent-particle optics (9 atoms, 240 k-points, 120-point k-mesh for the optics, 161 bands, k·p interpolation between the k-points): 1.7 min on 4 vCPUs (AMD EPYC)."]}}